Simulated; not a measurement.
{"series": "The ions of RuCp₂₋ₙ(dmpd)ₙ, in the gas", "what_changes": "the number of Cp ligands that dmpd replaces, n", "about": "These values are gathered from the members' own records, and the series may have further members that aren't given here. A pair of members is compared in the methods that have both. The methods disagree on it if two put it in opposite orders, each by more than any stated margin, and it's otherwise too close to tell if one is within that margin. Signs are counted likewise. A percentage is null where the mean size is within the margin. Agreement between methods doesn't show that they're right.", "quantities": [{"quantity": "the vertical ionisation energy, in eV", "methods_and_checks": ["Single points in PySCF, in a triple-zeta basis with diffuse functions (quadruple zeta for CCSD(T)), on ωB97X-D3(BJ) structures, with a shared spin–orbit shift and, unless the value is vertical, zero-point energy. A member may never have been made. The check that follows covers only the members that are marked as within it. On 24 measured vertical ionisation energies of transition metals' compounds (d⁰ and d¹⁰ halides and oxides, metallocenes and two carbonyls), ωB97M-V is off by a mean of 0.22 eV (2.3%), which passes the limit of 5% that was set beforehand, as do its trends."], "members": [{"member": "RuCp2", "note": "It's within the check.", "ωB97M-V": 7.31, "PBE0-D3(BJ)": 7.28, "r²SCAN-D4": 7.34, "B2GP-PLYP-D3(BJ)": 7.46}, {"member": "RuCp(dmpd)", "ωB97M-V": 7.05, "PBE0-D3(BJ)": 6.99, "r²SCAN-D4": 6.99, "B2GP-PLYP-D3(BJ)": 7.23}, {"member": "Ru(dmpd)2", "ωB97M-V": 7.07, "PBE0-D3(BJ)": 6.92, "r²SCAN-D4": 6.87, "B2GP-PLYP-D3(BJ)": 7.16}], "agreement": {"margin": 0.05, "all methods": {"on_each_member's_sign": {"agree": 3, "disagree": 0}, "on_each_pair's_order": {"agree": 2, "disagree": 0, "too_close_to_tell": 1}}, "PBE0-D3(BJ) against ωB97M-V": {"on_each_member's_sign": {"agree": 3, "disagree": 0}, "on_each_pair's_order": {"agree": 2, "disagree": 0, "too_close_to_tell": 1}, "mean_difference": -0.08, "mean_absolute_difference_as_percent_of_the_mean_size": 1.1, "mean_absolute_difference_in_changes_between_members_as_percent_of_their_mean_size": 46.2}, "r²SCAN-D4 against ωB97M-V": {"on_each_member's_sign": {"agree": 3, "disagree": 0}, "on_each_pair's_order": {"agree": 2, "disagree": 0, "too_close_to_tell": 1}, "mean_difference": -0.0767, "mean_absolute_difference_as_percent_of_the_mean_size": 1.4, "mean_absolute_difference_in_changes_between_members_as_percent_of_their_mean_size": 88.5}, "B2GP-PLYP-D3(BJ) against ωB97M-V": {"on_each_member's_sign": {"agree": 3, "disagree": 0}, "on_each_pair's_order": {"agree": 2, "disagree": 0, "too_close_to_tell": 1}, "mean_difference": 0.14, "mean_absolute_difference_as_percent_of_the_mean_size": 2.0, "mean_absolute_difference_in_changes_between_members_as_percent_of_their_mean_size": 34.6}}}, {"quantity": "the adiabatic ionisation energy, in eV", "methods_and_checks": ["Single points in PySCF, in a triple-zeta basis with diffuse functions (quadruple zeta for CCSD(T)), on ωB97X-D3(BJ) structures, with a shared spin–orbit shift and, unless the value is vertical, zero-point energy. A member may never have been made. Each ion has the lowest form that any start reached. Other isomers weren't searched for, and may lie lower. The check that follows covers only the members that are marked as within it. On 23 measured adiabatic ionisation energies of transition metals' compounds (small oxides, carbonyls, Cp compounds and three monofluorides), ωB97M-V is off by a mean of 0.22 eV (2.9%), which passes the limit of 5% that was set beforehand, as do its trends."], "members": [{"member": "RuCp2", "ωB97M-V": 7.14, "PBE0-D3(BJ)": 7.13, "r²SCAN-D4": 7.13, "B2GP-PLYP-D3(BJ)": 7.29}, {"member": "RuCp(dmpd)", "ωB97M-V": 6.62, "PBE0-D3(BJ)": 6.58, "r²SCAN-D4": 6.55, "B2GP-PLYP-D3(BJ)": 6.77}, {"member": "Ru(dmpd)2", "ωB97M-V": 6.43, "PBE0-D3(BJ)": 6.38, "r²SCAN-D4": 6.37, "B2GP-PLYP-D3(BJ)": 6.63}], "agreement": {"margin": 0.05, "all methods": {"on_each_member's_sign": {"agree": 3, "disagree": 0}, "on_each_pair's_order": {"agree": 3, "disagree": 0}}, "PBE0-D3(BJ) against ωB97M-V": {"on_each_member's_sign": {"agree": 3, "disagree": 0}, "on_each_pair's_order": {"agree": 3, "disagree": 0}, "mean_difference": -0.0333, "mean_absolute_difference_as_percent_of_the_mean_size": 0.5, "mean_absolute_difference_in_changes_between_members_as_percent_of_their_mean_size": 5.6}, "r²SCAN-D4 against ωB97M-V": {"on_each_member's_sign": {"agree": 3, "disagree": 0}, "on_each_pair's_order": {"agree": 3, "disagree": 0}, "mean_difference": -0.0467, "mean_absolute_difference_as_percent_of_the_mean_size": 0.7, "mean_absolute_difference_in_changes_between_members_as_percent_of_their_mean_size": 8.5}, "B2GP-PLYP-D3(BJ) against ωB97M-V": {"on_each_member's_sign": {"agree": 3, "disagree": 0}, "on_each_pair's_order": {"agree": 3, "disagree": 0}, "mean_difference": 0.167, "mean_absolute_difference_as_percent_of_the_mean_size": 2.5, "mean_absolute_difference_in_changes_between_members_as_percent_of_their_mean_size": 7.0}}}, {"quantity": "the adiabatic electron affinity, in eV", "methods_and_checks": ["Single points in PySCF, in a triple-zeta basis with diffuse functions (quadruple zeta for CCSD(T)), on ωB97X-D3(BJ) structures, with a shared spin–orbit shift and, unless the value is vertical, zero-point energy. A member may never have been made. Each ion has the lowest form that any start reached. Other isomers weren't searched for, and may lie lower. The check that follows covers only the members that are marked as within it. On 36 measured adiabatic electron affinities of transition metals' compounds (mostly oxides and carbonyls, with only two halides), ωB97M-V is off by a mean of 0.20 eV (9.8%), which passes the limit of 12% that was set beforehand, as do its trends."], "members": [{"member": "RuCp2", "note": "No form of RuCp2⁻ was found that holds its electron and lies less than 1 eV above RuCp2, in ωB97X-D3(BJ) and without zero-point energy."}, {"member": "RuCp(dmpd)", "note": "RuCp(dmpd)⁻ has 1 stretched or broken Ru–C bond (3.93 Å). So this value isn't comparable with an intact ion's. In ωB97M-V the anion lies above the neutral and a free electron, so it's at best metastable.", "ωB97M-V": -0.5, "PBE0-D3(BJ)": -0.49, "r²SCAN-D4": -0.37, "B2GP-PLYP-D3(BJ)": -0.63}, {"member": "Ru(dmpd)2", "note": "Ru(dmpd)2⁻ has 1 stretched or broken Ru–C bond (3.96 Å). So this value isn't comparable with an intact ion's. In ωB97M-V the anion lies above the neutral and a free electron, so it's at best metastable.", "ωB97M-V": -0.25, "PBE0-D3(BJ)": -0.22, "r²SCAN-D4": -0.11, "B2GP-PLYP-D3(BJ)": -0.38}], "agreement": {"margin": 0.05, "all methods": {"on_each_member's_sign": {"agree": 2, "disagree": 0}, "on_each_pair's_order": {"agree": 1, "disagree": 0}}, "PBE0-D3(BJ) against ωB97M-V": {"on_each_member's_sign": {"agree": 2, "disagree": 0}, "on_each_pair's_order": {"agree": 1, "disagree": 0}, "mean_difference": 0.02, "mean_absolute_difference_as_percent_of_the_mean_size": 5.3, "mean_absolute_difference_in_changes_between_members_as_percent_of_their_mean_size": 8.0}, "r²SCAN-D4 against ωB97M-V": {"on_each_member's_sign": {"agree": 2, "disagree": 0}, "on_each_pair's_order": {"agree": 1, "disagree": 0}, "mean_difference": 0.135, "mean_absolute_difference_as_percent_of_the_mean_size": 36.0, "mean_absolute_difference_in_changes_between_members_as_percent_of_their_mean_size": 4.0}, "B2GP-PLYP-D3(BJ) against ωB97M-V": {"on_each_member's_sign": {"agree": 2, "disagree": 0}, "on_each_pair's_order": {"agree": 1, "disagree": 0}, "mean_difference": -0.13, "mean_absolute_difference_as_percent_of_the_mean_size": 34.7, "mean_absolute_difference_in_changes_between_members_as_percent_of_their_mean_size": 0.0}}}, {"quantity": "the peak of the total cross section for ionisation by electrons, in Å²", "methods_and_checks": ["The binary-encounter-Bethe (BEB) model, on PySCF's Hartree–Fock orbitals with its threshold moved to DFT's ionisation energy, or on G₀W₀'s levels from ωB97X-D3(BJ). Both have core potentials beyond Ne. On 1 measured peak cross section of a transition metal's compound, BEB on Hartree–Fock's levels is off by 0.30 Å² (2.0%), but that is too few to judge."], "members": [{"member": "RuCp2", "BEB on Hartree–Fock's levels": 28.2, "BEB on G₀W₀'s levels": 32.2}, {"member": "RuCp(dmpd)", "BEB on Hartree–Fock's levels": 33.7, "BEB on G₀W₀'s levels": 39.4}, {"member": "Ru(dmpd)2", "BEB on Hartree–Fock's levels": 40.0, "BEB on G₀W₀'s levels": 46.6}], "agreement": {"BEB on G₀W₀'s levels against BEB on Hartree–Fock's levels": {"on_each_member's_sign": {"agree": 3, "disagree": 0}, "on_each_pair's_order": {"agree": 3, "disagree": 0}, "mean_difference": 5.43, "mean_absolute_difference_as_percent_of_the_mean_size": 16.0, "mean_absolute_difference_in_changes_between_members_as_percent_of_their_mean_size": 22.0}}}, {"quantity": "the mean static electronic polarisability, in Å³", "methods_and_checks": ["ωB97M-V without its VV10 term, in PySCF, with all electrons in x2c-TZVPPall and diffuse functions. The polarisability is the electronic part alone, from the dipole in small static fields. The check that follows covers only the members that are marked as within it. On 16 measured polarisabilities (of hydrides, halides, three metallocenes and OsO4), ωB97M-V is off by a mean of 0.31 Å³ (3.6%), which passes the limit of 6% that was set beforehand, as do its trends."], "members": [{"member": "RuCp2", "note": "It's within the check.", "ωB97M-V": 19.5}, {"member": "RuCp(dmpd)", "ωB97M-V": 24.3}, {"member": "Ru(dmpd)2", "ωB97M-V": 28.8}]}]}